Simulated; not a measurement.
{"formula": "Li3N", "space_group": "P6/mmm", "property": "the elastic constants, and the bulk, shear and Young's moduli, in HSE06+D3", "method": {"name": "small strains in HSE06, starting from the crystal as relaxed in HSE06+D3", "program": "dft", "run_in": "HSE06+D3", "in_general": "The crystal is relaxed in HSE06, with D3 dispersion if its ground state is in HSE06+D3 or has layers, chains or molecules, and strained slightly along each independent direction, in its magnetic order. Each cell's atoms are relaxed on a coarse k-mesh, and r²SCAN's change of stress on a fine one corrects for that, except in magnetic, correlated or nearly gapless insulators. The moduli are Hill's means at 0 K. The DFT code relaxes the crystal and each strained cell's atoms, and gives the stresses. Our own scripts combine them and fit the constants."}, "values": {"bulk_modulus_in_HSE06+D3_in_GPa": null, "shear_modulus_in_HSE06+D3_in_GPa": null, "Young's_modulus_in_HSE06+D3_in_GPa": null}, "structure": {"cell": {"a": 3.509, "c": 3.741}, "sites": [["Li", "1a", 0, 0, 0], ["Li", "2d", "1/3", "2/3", 0.5], ["N", "1b", 0, 0, 0.5]], "relaxed_in": "HSE06+D3", "starting_structure": "a measured one from the Crystallography Open Database"}, "notes_on_the_results": {"notes": ["There are no elastic constants in HSE06+D3. The strained cells are first relaxed in r²SCAN+rVV10, from the hybrid's structure. There a strain of about 1% moves atoms by up to 0.19 Å, too far for the stresses to be taken as linear in it. So in that functional, and at that lattice, the crystal is very soft along that motion, or unstable."]}, "run_times": {"this_calculation": ["r²SCAN+rVV10 relaxation in a fixed cell for the elastic constants, 5 runs (4 atoms, 8×8×8 k-mesh): from 3 s (1 step) to 39 s (10 steps) on 4 vCPUs (AMD EPYC), summing to 71 s."]}}